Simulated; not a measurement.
{"formula": "La2Ti2O7", "space_group": "P2_1", "property": "the electronic and static permittivities, Born charges and optical vibrations at Γ", "method": {"name": "the dielectric response, starting from the crystal as relaxed in PBE+D3", "program": "our DFT code", "run_in": "PBE+D3", "as_run": ["Our DFT code calculated the response to a field and the vibrations at Γ by perturbation theory in PBE+D3, for the relaxed crystal."], "by_quantity": ["birefringence: PBE+D3, of the electrons alone, at long wavelengths; in size", "refractive index: PBE+D3, of the electrons alone, at long wavelengths"], "in_general": "Perturbation theory gives the electronic permittivity and, except in most magnets, the Born charges. Where it can't take the ground state's functional, another stands in. Harmonic vibrations give the ions' part. Against measurements, r²SCAN's electronic permittivity was typically 5% off (HSE06's 2%), at worst 31% high or 66% low, and the top frequency 3%. Across 120 crystals, r²SCAN's static permittivity was typically 4% off below 20, and 21% above. Our DFT code gives the electrons' response and force constants. A repeat uses VASP. Our own scripts take slopes where runs give only forces or Berry phases, impose symmetry and sum rules, find the modes, and apply Gonze and Lee's formulas."}, "notes": ["Our DFT code calculated the response to a field and the vibrations at Γ by perturbation theory in PBE+D3, for the relaxed crystal."], "values": {"electronic_permittivity": 5.63, "static_permittivity": 60.0, "refractive_index": 2.372, "birefringence": 0.129, "lowest_optical_vibration_at_Γ_in_cm⁻¹": 45, "highest_vibration_at_Γ_without_the_longitudinal_shift_in_cm⁻¹": 778, "highest_vibration_at_Γ_with_the_longitudinal_shift_in_cm⁻¹": 805}, "structure": {"cell": {"a": 7.77, "b": 5.555, "c": 13.083, "beta": 98.58}, "sites": [["La", "2a", 0.1471, 0, 0.0807], ["La", "2a", 0.2271, 0.5914, 0.4039], ["La", "2a", 0.2795, 0.0976, 0.6158], ["La", "2a", 0.3503, 0.5502, 0.8876], ["Ti", "2a", 0.0319, 0.585, 0.6197], ["Ti", "2a", 0.0765, 0.0562, 0.8224], ["Ti", "2a", 0.417, 0.5515, 0.1739], ["Ti", "2a", 0.4724, 0.0864, 0.3785], ["O", "2a", 0.0355, 0.3297, 0.5184], ["O", "2a", 0.028, 0.8985, 0.6853], ["O", "2a", 0.0843, 0.7939, 0.9077], ["O", "2a", 0.1079, 0.3888, 0.7276], ["O", "2a", 0.1239, 0.2763, 0.9305], ["O", "2a", 0.1741, 0.6389, 0.1956], ["O", "2a", 0.2229, 0.0475, 0.391], ["O", "2a", 0.2732, 0.6655, 0.5927], ["O", "2a", 0.3275, 0.0143, 0.8082], ["O", "2a", 0.3811, 0.2772, 0.1043], ["O", "2a", 0.4047, 0.7652, 0.0602], ["O", "2a", 0.4368, 0.4029, 0.3162], ["O", "2a", 0.4743, 0.3293, 0.5203], ["O", "2a", 0.4935, 0.8942, 0.2694]], "relaxed_in": "PBE+D3", "starting_structure": "a measured one from the Crystallography Open Database"}, "notes_on_the_results": {"notes": ["Electronic permittivity ε∞, with the ions held: 5.74 along b, and from 5.27 to 5.88 in the plane of a and c, with a mean of 5.63. Well below the gap and above the vibrations, the mean gives a refractive index of 2.372, and the birefringence is 0.129.", "Born charges in e, as means over directions, with their range over an element's sites: La +4.12 to +4.54, Ti +5.48 to +5.66, O −3.06 to −2.56.", "Static permittivity, with the ions free and the cell held: 49.2 along b, and from 35.6 to 95.2 in the plane of a and c, with a mean of 60.0. Of the 54.4 that the ions add to the mean, 5.87 comes from the vibration at 182 cm⁻¹ (kinetic energy 52% O, 33% Ti and 15% La), 5.56 from that at 73 cm⁻¹ (55% La, 33% Ti and 12% O) and 4.79 from that at 111 cm⁻¹ (50% La, 38% Ti and 12% O). The lowest vibration that adds 0.1 or more is at 45 cm⁻¹ (72% La, 15% O and 13% Ti), and adds 2.58. The polar vibrations' mean frequency, weighted by what each adds and taken over inverse squares, is 94 cm⁻¹.", "Optical vibrations at Γ, without the longitudinal shift, run from 45 to 778 cm⁻¹, and number 129. The lowest one's kinetic energy is 72% La, 15% O and 13% Ti, and the highest one's 87% O and 12% Ti. With the field that a long polar wave brings, the highest frequency in any direction is 805 cm⁻¹, and that vibration's kinetic energy is 80% O and 19% Ti."]}, "run_times": {"this_calculation": ["Our DFT code, PBE+D3 DFPT Γ-point phonons, permittivity and Born charges with their ground state (44 atoms, 32 k-points, 128-point k-mesh for the field's response in a reduced basis): 2.2 h on 16 vCPUs (Intel Xeon)."]}}